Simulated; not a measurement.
{"title": "Diffusion of Re through RhAl, by Rh vacancies", "series": ["Guests in RhAl, on the Rh site", "Re in intermetallic compounds, on a host atom's site"], "method": "Plane-wave PAW DFT in our DFT code, in a neutral periodic cell of the ideal crystal, of fixed size, at 0 K, with no zero-point energy or spin–orbit coupling. The learned potentials PET-MAD-S 1.6 and PET-OMat-S 1.0 proposed starting structures, and give none of the values. r²SCAN relaxed them with quicker settings: a 2×2×2 k-mesh, a smearing of 0.2 eV, coarser grids, larger cores for a host's late metals, and plane waves that fade out around 390 eV. r²SCAN's energies are single points at those structures, on a 8×8×8 mesh (interpolated from a coarser one) with that cutoff at 450 eV and a search for lower electronic and magnetic states, and are extrapolated from a smearing of 0.1 eV to none. PBEsol, RPBE and optB86b-vdW gave single points on the coarse mesh, with spin only where r²SCAN has moments and with those structures stretched to each one's own lattice, and take r²SCAN's correction for the mesh.", "search": "As the barrier was high, each potential led a search of its own. In the one that is kept, the potential found 6 forms and tried 37 paths between them. Over both, r²SCAN made 14 relaxations, screened the saddles that could matter by single points, and made 4 climbing-image elastic bands, from bent starts. No saddle's vibrations were calculated. The search allows one vacancy, within 5.4 Å of the guest, and at most one host atom on a wrong site, so it leaves out clusters of vacancies. This is diffusion through the perfect lattice, while in a real film grain boundaries are often much faster.", "definitions": "The migration barrier is the highest saddle of the lowest path found on which the guest can travel without end, over the defect's lowest form. The pair has to travel as a whole, so the vacancy must also get round the guest, or leave it and come back. A binding energy is positive where the two attract. The activation energies are the highest saddle over the lone guest on its site, with and without the cost of making the vacancy, and hold at low temperature while few guests are paired. But where a vacancy costs less than the binding energy, most guests on these sites are paired in equilibrium, so the one with equilibrium vacancies counts from the pair, and equals the migration barrier. Clusters aren't allowed for. A guest that prefers another sort of site has to pay that difference too. A removed host atom goes to a reservoir at either of two limits. Each is where the host meets that pure element (face-centred cubic Rh; face-centred cubic Al) or, if that comes first, where the other element's vacancies cost nothing. Each method has its own limits, which are named as in r²SCAN. These are outer bounds, which ignore antisites, the host's other compounds and any that the guest would form. A relaxation volume is by how much the defect would swell a free crystal, and directions are on the conventional cell's three axes.", "known_errors": "Against measurements, the main method's activation energies with equilibrium vacancies, taken at a pure element's chemical potential or midway between the two and not at these records' narrower limits, were 51% off on average (2.25 eV, and at worst 101% too high, for Mo in MoSi₂) for 10 cases in TiC, ZrC, NbC, NiAl, MoSi₂, TiSi₂, CoSi₂ and TiN, and 9 were too high. That misses our mark for the values. The other functionals erred alike. The cell's size and the search's limits explain a part. The rest, which wasn't tested, is probably that real samples are off stoichiometry, and diffuse by clusters of defects or along boundaries. So diffusion in a real film may be many decades faster. The barrier wasn't checked apart from the other terms. In tests, a final mesh 1.6 times as dense moved 9 barriers by 0.01 eV on average (0.4% of their size, and 0.03 eV at most), and 21 vacancies' formation energies by 0.03 eV on average (1.4% of their size, and 0.13 eV at most). Cells of twice the size moved 14 barriers by 0.09 eV on average (3.0% of their size, and 0.39 eV at most), and 12 vacancies' formation energies by 0.07 eV on average (2.3% of their size, and 0.29 eV at most). VASP in our DFT code's place moved 7 barriers by 0.01 eV on average (0.3% of their size, and 0.02 eV at most), and 4 vacancies' formation energies by 0.01 eV on average (0.3% of their size, and 0.02 eV at most). The search can miss a lower path or form. Of 53 routes that a test searched again, twice as hard and with other potentials, 4 ended with a saddle or a resting form over 0.1 eV lower, and 2 with one that much higher, by up to 23% of the barrier. Binding energies are less sure in proportion. The denser mesh moved 7 of them by 0.03 eV on average (9% of their size, and 0.06 eV at most), and the larger cells moved 10 by 0.04 eV (10%, and 0.14 eV at most).", "host": {"name": "RhAl", "structure": "CsCl type", "space_group": "Pm-3m (221)", "r²SCAN lattice constants, Å": [2.979, 2.979, 2.979], "r²SCAN bulk modulus, GPa": 213, "supercell": "108 sites, at least 12.64 Å from their images", "formation energy, eV per atom": {"r²SCAN": -1.16, "PBEsol": -1.09, "RPBE": -1.06, "optB86b-vdW": -1.07}, "r²SCAN mean Bader charges, e": {"Rh": -2.15, "Al": 2.15}, "r²SCAN chemical potentials, in eV from the pure elements'": {"Rh-rich (where Al vacancies cost nothing)": {"Rh": -0.2, "Al": -2.13}, "Al-rich (where Rh vacancies cost nothing)": {"Rh": -1.98, "Al": -0.34}}}, "values": {"migration barrier, eV": {"r²SCAN": 4.64, "PBEsol": 4.44, "RPBE": 4.14, "optB86b-vdW": 4.29}, "vacancy's formation energy, eV": {"against pure Rh": {"r²SCAN": 1.98, "PBEsol": 1.94, "RPBE": 1.82, "optB86b-vdW": 1.85}, "Rh-rich (where Al vacancies cost nothing)": {"r²SCAN": 1.78, "PBEsol": 1.94, "RPBE": 1.59, "optB86b-vdW": 1.73}, "Al-rich (where Rh vacancies cost nothing)": {"r²SCAN": 0.0, "PBEsol": 0.0, "RPBE": 0.0, "optB86b-vdW": 0.0}}, "activation energy with equilibrium vacancies, eV": {"Rh-rich (where Al vacancies cost nothing)": {"r²SCAN": 6.49, "PBEsol": 6.44, "RPBE": 5.79, "optB86b-vdW": 6.09}, "Al-rich (where Rh vacancies cost nothing)": {"r²SCAN": 4.71, "PBEsol": 4.5, "RPBE": 4.21, "optB86b-vdW": 4.36}}, "binding energy of the lowest pair, eV": {"r²SCAN": -0.07, "PBEsol": -0.07, "RPBE": -0.07, "optB86b-vdW": -0.07}, "activation energy at a fixed concentration of vacancies, eV": {"r²SCAN": 4.71, "PBEsol": 4.5, "RPBE": 4.21, "optB86b-vdW": 4.36}, "r²SCAN binding energy of a pair 5.16 Å apart, eV": -0.1, "the path's highest hop that moves the guest": {"in which": "the guest moves 3.02 Å", "its top over the lowest pair, eV": {"r²SCAN": 4.64, "PBEsol": 4.44, "RPBE": 4.14, "optB86b-vdW": 4.29}}, "directions": "That barrier is for travel in all three dimensions.", "agreement": "r²SCAN, PBEsol, RPBE and optB86b-vdW put the migration barrier from 4.14 to 4.64 eV, a spread of 11% of r²SCAN's value."}, "rates": {"about": "Each is log₁₀ of a rate in s⁻¹, as ν exp(−E/kT) with that functional's energy. ν is 3.5 THz, the frequency in a sine-shaped well of the limiting hop's r²SCAN height, length and mass. That leaves out the entropy and the number of equivalent hops, which can add two or more decades, and an error of 0.1 eV is 0.75 decades at 400 °C.", "one pair's passages over the highest saddle": {"100 °C": {"r²SCAN": -50.1, "PBEsol": -47.4, "RPBE": -43.4, "optB86b-vdW": -45.3}, "400 °C": {"r²SCAN": -22.2, "PBEsol": -20.7, "RPBE": -18.4, "optB86b-vdW": -19.5}, "800 °C": {"r²SCAN": -9.2, "PBEsol": -8.3, "RPBE": -6.9, "optB86b-vdW": -7.6}}}, "the lowest form, in r²SCAN": {"form": "The guest is on a site of Rh, 0.02 Å from its centre. Empty site: Rh (4.2 Å from the guest).", "guest's nearest atoms' distances, Å": {"Al": [2.56, 2.56, 2.56, 2.56, 2.57, 2.57, 2.58, 2.58], "Rh": [3.01, 3.01, 3.02, 3.02, 3.03, 3.03]}, "guest's Bader charge, e": -3.04, "guest's Bader volume, Å³": 26.2, "guest's moment, μB": 0.0, "relaxation volume, Å³": -2.6, "atoms around the guest (x y z from it, Å)": "Al -1.49 1.48 1.46; Al -1.49 -1.48 1.46; Al 1.47 1.48 -1.49; Al 1.47 -1.48 -1.49; Al -1.49 1.48 -1.49; Al -1.49 -1.48 -1.49; Al 1.52 1.43 1.52; Al 1.52 -1.43 1.52; Rh -0.05 0.00 3.01; Rh 3.01 0.00 -0.04; Rh -0.01 -3.02 -0.01; Rh -0.01 3.02 -0.01; Rh -3.03 0.00 -0.02; Rh -0.02 0.00 -3.03"}, "the highest saddle, in r²SCAN": {"on a hop in which": "the guest moves 3.02 Å", "guest's nearest atoms' distances, Å": {"Al": [2.39, 2.39, 2.39, 2.39]}, "guest's Bader charge, e": -1.87, "guest's Bader volume, Å³": 26.4, "guest's moment, μB": 0.0, "relaxation volume, Å³": 2.5, "atoms around the guest (x y z from it, Å)": "Al -1.69 1.69 0.00; Al 1.69 1.69 0.00; Al 1.69 -1.69 0.00; Al -1.69 -1.69 0.00; Rh 0.00 2.97 -1.46; Rh 0.00 2.97 1.46; Rh 2.98 0.00 -1.46; Rh -2.98 0.00 -1.46; Rh -2.98 0.00 1.46; Rh 2.98 0.00 1.46; Rh 0.00 -2.98 -1.46; Rh 0.00 -2.98 1.46"}, "path": {"about": "Energies here are r²SCAN's with the quicker settings, over form A, which is the lowest with the final ones. These hops can be repeated without end, and each round advances the guest by 1.72 Å along [1 -1 -1] on average.", "forms": {"A": {"energy, eV": 0.0, "form": "The guest is on a site of Rh, 0.02 Å from its centre. Empty site: Rh (4.2 Å from the guest)."}, "B": {"energy, eV": 0.25, "form": "The guest is on a site of Rh, 0.02 Å from its centre. Empty site: Rh (3.0 Å from the guest)."}}, "hops": [{"from": "A", "to": "B", "in which": "an atom of Rh moves 3.05 Å", "top, eV": 3.62}, {"from": "B", "to": "B", "in which": "the guest moves 3.02 Å", "top, eV": 4.68}, {"from": "B", "to": "A", "in which": "an atom of Rh moves 3.05 Å", "top, eV": 3.62}]}, "run_times": ["r²SCAN relaxation of the perfect supercell, in our DFT code (108 atoms): 87 s on 16 vCPUs (AMD EPYC).", "r²SCAN single points at the full cutoff, on the fine mesh with a search for lower electronic states, and on the coarse mesh, in our DFT code, 6 runs (107 to 108 atoms): 43 to 57 s each on one H100.", "single points in PBEsol, RPBE, optB86b-vdW, in our DFT code, 4 runs (107 to 108 atoms): 10 to 26 s each on one H100.", "relaxations of a reference crystal or molecule in each functional, in our DFT code, 8 runs (1 to 2 atoms): 5 to 16 s each on 8 vCPUs (AMD EPYC).", "a search for forms and paths with the learned potential PET-OMat-S 1.0, which only proposes structures (107 atoms): 466 s on 8 vCPUs (AMD EPYC).", "a stretch of the search for the lowest path, which is many r²SCAN relaxations and elastic bands, in our DFT code, 2 runs (107 atoms): 47 to 60 s each on one H100.", "a search for forms and paths with the learned potential PET-MAD-S 1.6, which only proposes structures (107 atoms): 599 s on 8 vCPUs (Intel Xeon).", "a search for single sites' forms with the learned potential PET-OMat-S 1.0, which only proposes structures, 2 runs (107 to 108 atoms): 47 to 233 s each on 4 vCPUs (AMD EPYC).", "r²SCAN relaxations of one site, in our DFT code, 2 runs (107 to 108 atoms): 32 to 95 s each on 8 vCPUs (AMD EPYC, AMD EPYC 9755)."]}